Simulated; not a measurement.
{"formula": "Y5Ga2Al", "space_group": "I4/mcm", "property": "electric field gradients and quadrupole couplings", "method": {"name": "r²SCAN", "program": "dft", "known_error": "These runs use the DFT code's usual PAW data, as the ground state did."}, "notes": ["The gradients are for atoms at rest. Vzz is the tensor's principal value of largest size. A coupling is the size of eQVzz/h, for the isotope's tabulated quadrupole moment Q (Stone, IAEA, INDC(NDS)-0833, 2021). A site's number counts its element's sites in the structure's order.", "The gradients are those of the magnetic state, whose order, uneven filling of the orbitals or slight distortion can give a site a gradient or an asymmetry that the structure's symmetry forbids. Where it makes a site's atoms differ, the largest is given. An NQR line leaves out the hyperfine field of that order, which would split it."], "caution": "Some of these results are doubtful; see the notes after them.", "values": {"sites": {"Y1": {"Vzz_1e21_V_per_m2": 9.0, "asymmetry": 0.0}, "Y2": {"Vzz_1e21_V_per_m2": 1.7, "asymmetry": 0.77}, "Ga": {"Vzz_1e21_V_per_m2": 4.32, "asymmetry": 0.59, "isotope": "69Ga", "quadrupole_coupling_size_MHz": 17.9, "highest_NQR_line_MHz": 9.45}, "Al": {"Vzz_1e21_V_per_m2": 0.64, "asymmetry": 0.0, "Vzz_axis": "along c (towards a neighbouring Y)", "isotope": "27Al", "quadrupole_coupling_size_MHz": 2.28, "highest_NQR_line_MHz": 0.685}}}, "structure": {"cell": {"a": 7.705, "c": 14.249}, "sites": [["Y", "4c", 0, 0, 0], ["Y", "16l", 0.1697, 0.6697, 0.1449], ["Ga", "8h", 0.3783, 0.8783, 0], ["Al", "4a", 0, 0, 0.25]], "relaxed_in": "r²SCAN", "starting_structure": "a calculated one from the Alexandria database"}, "ground_state": {"method": "r²SCAN", "program": "dft", "energy_above_hull_meV_per_atom": null, "magnetic_order": "ferromagnetic", "kind_of_order_is_decided_in_this_method": false}, "notes_on_the_results": {"notes": ["By Löwdin's projections in the DFT code, Al's p orbital along the axis of Vzz holds 0.93 electrons, and the two across it 0.97 each on average. These counts move charge from anions to cations, so they compare only between sites with like neighbours, and to about 0.03 electron. In our tests an imbalance of under 0.2 electron followed the gradient poorly.", "At Y1, Y2 and Ga, a coarser mesh of k-points may change the gradient by up to a quarter, or by 0.04 × 10²¹ V/m² where it is small.", "The remaining notes are on the crystal's structure and ground state.", "The magnetic order is undecided, since the lowest states are too close to rank with confidence. DFT often gives a metal weak moments that the real one lacks, so this one's may not be real.", "We don't give the energy above the hull, which is in doubt."]}, "run_times": {"this_property": ["r²SCAN single point with electric field gradients (16 atoms, 432 k-points, spin-polarised): 4.5 min on 4 vCPUs (Intel Xeon).", "r²SCAN single point with electric field gradients on a coarser k-mesh as a check (16 atoms, 245 k-points, spin-polarised): 6.1 min on 4 vCPUs (Intel Xeon).", "r²SCAN single point, 2 runs (16 atoms, 245 k-points, spin-polarised): 37 to 73 s each on 16 vCPUs (AMD EPYC).", "Together these used 72 vCPU-minutes."]}}